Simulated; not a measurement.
{"formula": "YMgFe2O6", "space_group": "P1", "property": "effective masses", "method": {"name": "r²SCAN+U without spin–orbit coupling or phonons, as the bare bands' conductivity masses, averaged over each edge's carriers at 300 K", "program": "The DFT code and BoltzTraP2 26.3.1", "known_error": "We have no test on magnets, whose masses depend strongly on the functional and the U."}, "notes": ["A carrier's mass is the harmonic mean over directions.", "The distance to the next band is the least at one k-point, among the states within 0.1 eV of the edge.", "A density-of-states mass is that of one band with both spins which would hold as many carriers.", "The moments are held in their order, which a real crystal may have lost at 300 K. Another order, even of nearly the same energy, can halve or double a heavy mass.", "Values are capped at 50 mₑ. A heavier mass is only rough, and the interpolation's noise can make it far too light.", "These masses can depend strongly on the U, and with the same U two codes differed by a quarter in one of our tests. Real carriers in such a crystal may hop as small polarons, which are left out.", "Coordinates of k are in the reciprocal axes of the conventional cell.", "The remaining notes are on the crystal's structure and ground state.", "In our tests on oxides, the gap in r²SCAN with a U missed measured ones by 0.5 eV on average, and was about as often too wide as too narrow.", "r²SCAN+U can choose the wrong magnetic order, or give one to a crystal that really has none."], "caution": "Some of these results are doubtful; see the notes after them.", "values": {"electron_mass_mₑ": 1.2, "electron_masses_by_direction_mₑ": {"at 4° from c": 0.74, "at 6° from [110]": 1.3, "at 8° from [1−10]": 3.2}, "electron_density_of_states_mass_mₑ": 2.4, "effective_density_of_conduction_states_at_300_K_per_cm3": 9.4e+19, "conduction_bottom_at": "zone-boundary point k = (0.5, 0.5, 0.5)", "distance_to_the_next_conduction_band_of_its_spin_eV": 1.41, "distance_to_the_conduction_bottom_of_the_other_spin_eV": 0.02, "hole_mass_mₑ": 1.8, "hole_masses_by_direction_mₑ": {"at 11° from the normal to the ac plane": 1.2, "at 11° from a": 1.3, "along c": "over 50"}, "hole_density_of_states_mass_mₑ": 2.6, "effective_density_of_valence_states_at_300_K_per_cm3": 1.1e+20, "valence_top_at": "zone-boundary point k = (0.5, 0, 0)", "distance_to_the_next_valence_band_of_its_spin_eV": 0.18, "distance_to_the_valence_top_of_the_other_spin_eV": 0.08}, "structure": {"cell": {"a": 5.161, "b": 5.55, "c": 7.369, "alpha": 88.8, "beta": 89.18, "gamma": 89.66}, "sites": [["Y", "1a", 0, 0, 0], ["Y", "1a", 0.5004, 0.3354, 0.4952], ["Mg", "1a", 0.4691, 0.4755, 0.9808], ["Mg", "1a", 0.9699, 0.8554, 0.4657], ["Fe", "1a", 0.484, 0.9091, 0.2484], ["Fe", "1a", 0.4872, 0.8931, 0.7437], ["Fe", "1a", 0.9845, 0.4334, 0.2452], ["Fe", "1a", 0.9886, 0.4416, 0.7528], ["O", "1a", 0.085, 0.4747, 0.5125], ["O", "1a", 0.1619, 0.7434, 0.2073], ["O", "1a", 0.1937, 0.7209, 0.8239], ["O", "1a", 0.2724, 0.2394, 0.8069], ["O", "1a", 0.3014, 0.246, 0.1893], ["O", "1a", 0.3493, 0.9484, 0.5106], ["O", "1a", 0.5877, 0.8663, 0.9908], ["O", "1a", 0.6677, 0.5765, 0.7044], ["O", "1a", 0.6819, 0.6269, 0.3197], ["O", "1a", 0.7794, 0.066, 0.6825], ["O", "1a", 0.794, 0.116, 0.3027], ["O", "1a", 0.8547, 0.3884, 0.9913]], "relaxed_in": "r²SCAN+U (U = 2.5 eV on Fe)", "starting_structure": "a guess, made by putting other elements into a known structure and scaling its cell"}, "ground_state": {"method": "r²SCAN+U", "program": "dft", "energy_above_hull_meV_per_atom": 83, "magnetic_order": "ferrimagnetic"}, "notes_on_the_results": {"notes": ["Holes, whose edge lies at the zone-boundary point k = (0.5, 0, 0): 1.18 mₑ at 11° from the normal to the ac plane, 1.33 at 11° from a and 50 along c, with a harmonic mean of 1.85. Their density-of-states mass, that of one band with both spins which would hold as many carriers as all their valleys do, is 2.60 mₑ. At the edge's own wavevector, the next band of its spin lies 0.47 eV lower. Among the states within 0.1 eV of the edge, that vertical distance falls to about 0.18 eV. The other spin's edge lies about 0.08 eV lower.", "The gap of these bands, 0.46 eV, is well under HSE06's, 1.31, but HSE06 can overstate the gaps of such compounds, so either may be the nearer.", "The real crystal may be a metal, without these band edges.", "The remaining notes are on the crystal's structure and ground state.", "The crystal's relaxation began in space group Pmn2_1 with 20 atoms in the primitive cell, and didn't keep that symmetry.", "Its opposed Fe moments are equal, as in an antiferromagnet, and it counts as ferrimagnetic only because no symmetry relates their sites.", "Against the structure on which the magnetic orders were first compared, the lowest one's relaxation strains the crystal by up to 2.5% and shifts atoms by up to 0.28 Å."]}, "run_times": {"this_property": ["r²SCAN+U single point with band energies, 5 runs (20 atoms, 480 k-points, spin-polarised): from 64 s (bands at 122 k-points) to 3.8 min (bands at 320 k-points) on 16 vCPUs, summing to 13 min.", "BoltzTraP2, band interpolation and Boltzmann transport (20 atoms, 6 bands, 649 irreducible k-points): 11 s on 4 vCPUs (AMD EPYC).", "Together these used 3.5 vCPU-hours."]}}